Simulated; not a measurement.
{"formula": "Cs2CoPdO4", "space_group": "C2/m", "property": "relaxed structure and formation energy", "method": {"name": "r²SCAN+U+rVV10 (U = 2.3 eV on Co)", "program": "dft", "known_error": "On oxides and halides with a U in our tests, it missed measured formation enthalpies by 0.03 eV per atom and volumes by 2% on average. Its competing phases and elements may have used any of our builds. Put on one zero, their energies agreed within 0.13 meV per atom in nine of ten, but about one magnetic run in fifty ended in another state."}, "notes": ["A learned potential took the relaxation's first steps, and DFT finished it. No distortion of lower symmetry was looked for, except any that an order of spins or orbitals brings, so the crystal may be unstable against one.", "The hull is built from a list of measured and predicted phases of these elements, in the same method. Most of those were relaxed by a learned potential and then loosely by DFT, which in a few left the potential's cell as it was.", "The energies of the metals with a U, and of O₂, F₂ and Cl₂, each have a shift that is fitted to measured formation enthalpies.", "Our list of phases has no other structure of this formula, so none was compared.", "Its gap is called direct or indirect in the zone of the magnetic cell, which is twice as large as the crystal's primitive cell and folds its bands.", "In our tests on oxides, the gap in r²SCAN with a U missed measured ones by 0.5 eV on average, and was about as often too wide as too narrow.", "r²SCAN+U+rVV10 can choose the wrong magnetic order, or give one to a crystal that really has none.", "With a U, an order of the d orbitals can distort a crystal far more than it really does."], "caution": "Some of these results are doubtful; see the notes after them.", "structure": {"cell": {"a": 7.475, "b": 12.473, "c": 4.978, "beta": 130.33}, "sites": [["Cs", "4g", 0, 0.3131, 0], ["Co", "2a", 0, 0, 0], ["Pd", "2d", 0, 0.5, 0.5], ["O", "8j", 0.2262, 0.0994, 0.2408]], "relaxed_in": "r²SCAN+U+rVV10 (U = 2.3 eV on Co)", "before_relaxation": {"source": "a calculated one from the Alexandria database", "space_group": "Fddd", "origin_choice": 2, "cell": {"a": 5.761, "b": 14.036, "c": 20.706}, "sites": [["Cs", "16g", 0.125, 0.125, 0.4553], ["Co", "8a", 0.125, 0.125, 0.125], ["Pd", "8b", 0.125, 0.125, 0.625], ["O", "32h", 0.0985, 0.286, 0.3725]]}}, "values": {"formation_energy_eV_per_atom": -1.155, "energy_above_hull_meV_per_atom": 93, "band_gap_eV": 0.79, "gap_is_direct": false, "least_direct_gap_eV": 0.8, "density_g_per_cm3": 4.65, "volume_Å3_per_atom": 22.11, "magnetic_order": "antiferromagnetic", "kind_of_order_is_decided_in_this_method": true, "net_moment_μB_per_formula_unit": 0.0, "dimensions_of_bonding": 3, "is_polar": false, "nearest_neighbours_Å": {"Co–O": 1.79, "Pd–O": 1.99, "Cs–O": 2.96}, "neighbours": {"Cs": "6 O (2 at 2.96, 2 at 3.11 and 2 at 3.16 Å)", "Co": "4 O at 1.79 Å [CoO₄ square]", "Pd": "4 O at 1.99 Å [PdO₄ square, angles 77 to 103°]", "O": "1 Co at 1.79 Å, 1 Pd at 1.99 Å (Co–O–Pd 98°) and 3 Cs (1 at 2.96, 1 at 3.11 and 1 at 3.16 Å)"}, "shortest_distances_of_other_pairs_Å": {"Co–Pd": 2.85, "Cs–Pd": 3.41, "Cs–Co": 3.91}, "lowest_mixture_of_other_formulas": [{"formula": "Cs3Pd2O4", "space_group": "Cmcm", "share_of_atoms": 0.562, "formation_energy_eV_per_atom": -1.206, "structure_is_by_analogy": true}, {"formula": "CsCo2O4", "space_group": "Pmmn", "share_of_atoms": 0.438, "formation_energy_eV_per_atom": -1.303, "structure_is_by_analogy": true}], "energy_above_that_mixture_meV_per_atom": 93}, "notes_on_the_results": {"notes": ["The crystal's relaxation began in space group Fddd with 16 atoms in the primitive cell, and didn't keep that symmetry.", "Through its 4 O, Co shares edges with 2 Pd. Through its 4 O, Pd shares edges with 2 Co. That count leaves out Cs.", "The formation energy is relative to bcc Cs, Co's fitted energy, fcc Pd (ferromagnetic in r²SCAN+rVV10, unlike the real metal; the moments lower that metal by about 10 meV per Pd atom) and O₂'s fitted energy.", "Occupations of the d shells' natural orbitals, out of 1 for each spin, with U = 2.3 eV on Co: Co, majority 1.00 × 3, 0.97, 0.61 and minority 0.95, 0.63, 0.48, 0.24, 0.20.", "The electrons with a U may settle in several states, and this is the lowest that a search found in this cell. The orbitals with a U have less symmetry than the starting structure, and the atoms were free to follow."]}, "run_times": {"relaxation_and_ground_state": ["The learned potential PET-OMat, first guess at the structure, which DFT may not use (16 atoms): 12 s on 4 vCPUs (AMD EPYC).", "r²SCAN+U+rVV10 single point, 4 runs (16 atoms): from 24 s (75 k-points, light settings) to 61 s (32 k-points, spin-polarised) on 4 vCPUs (Intel Xeon), summing to 2.7 min.", "r²SCAN+U+rVV10 single point, 47 runs: from 11 s (16 atoms, 60 k-points, spin-polarised, light settings) to 2.2 min (32 atoms, 48 k-points, spin-polarised, light settings) on 16 vCPUs (Intel Xeon), summing to 31 min.", "r²SCAN+U+rVV10 search for the lowest filling of the orbitals, 2 runs (16 atoms, spin-polarised, light settings): 6.1 min (12 k-points) and 7.7 min (8 k-points) on 4 vCPUs (Intel Xeon).", "r²SCAN+U+rVV10 search for the lowest filling of the orbitals (32 atoms, 4 k-points, spin-polarised, light settings): 57 s on 16 vCPUs (Intel Xeon).", "r²SCAN+U+rVV10 relaxation, 11 runs (spin-polarised): from 43 s (16 atoms, 75 k-points, 6 steps) to 4.1 min (32 atoms, 30 k-points, 8 steps) on 16 vCPUs (Intel Xeon), summing to 23 min.", "r²SCAN+U+rVV10 single point with band energies, 2 runs (16 atoms, 5×5×5 k-mesh, spin-polarised): 29 s (bands at 30 k-points) and 39 s (bands at 120 k-points) on 16 vCPUs (Intel Xeon).", "Together these used 16 vCPU-hours."]}}